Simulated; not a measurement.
{"formula": "Rb3Ga2F9", "space_group": "P6_3/mmc", "property": "orbital make-up of the electronic states", "method": {"name": "r²SCAN, with Löwdin's projections of the states", "program": "our DFT code", "known_error": "In our tests on 61 crystals, our DFT code and VASP agreed within 0.05 eV on a centre and 1 point on a share nine times in ten, but another choice of orbitals often changes a share by 10 to 60% of itself, and typically moves a centre by 0.1 eV, or by 0.3 for an early metal's d and 0.7 for a metal's p."}, "notes": ["Our DFT code projects the states on free atoms' orbitals, made orthogonal by Löwdin's method, and our own script averages over energy, so counts and shares are approximate.", "A shell's centre is the mean energy of the middle 80% of its filled states, over all its element's atoms, and its marks are the means around their 10% and 90% points. Its count includes its share of the bonds, so a formally empty shell has one too.", "What a shell has below the lowest energy that is counted, as in the 2s bands of N, O and F, is left out, so its count can be short.", "Energies are from the valence-band top, and states are counted down to −12 eV, or −17 for Rb 4p and Ga 4s. A shell may have gaps between its marks, so its centre is a mean and needn't be a level. Weight in a distant band can pull a mark far out, and the centre too.", "The shares of the highest filled and the lowest empty state are means over any states that are degenerate with them. Those within 0.3 eV can differ, since a flatter band nearby can outweigh that state.", "These states are calculated without spin–orbit coupling, which would split Rb 4p.", "The remaining notes are on the crystal's structure and ground state.", "The gap of a halide in r²SCAN is typically 25 to 35% too narrow, by our tests."], "caution": "Some of these results are doubtful; see the notes after them.", "structure": {"cell": {"a": 6.015, "c": 15.183}, "sites": [["Rb", "2b", 0, 0, 0.25], ["Rb", "4f", "1/3", "2/3", 0.0746], ["Ga", "4f", "1/3", "2/3", 0.658], ["F", "6h", 0.529, 0.058, 0.25], ["F", "12k", 0.1817, 0.3634, 0.5986]], "relaxed_in": "r²SCAN", "starting_structure": "a calculated one from the Alexandria database"}, "values": {"filled_shells": {"Rb 4p": {"electrons_per_atom": 6.0, "centre_eV": -6.45, "lower_mark_eV": -6.6, "upper_mark_eV": -6.2}, "Ga 4s": {"electrons_per_atom": 0.4, "centre_eV": -4.47, "lower_mark_eV": -4.6, "upper_mark_eV": -3.5}, "Ga 4p": {"electrons_per_atom": 0.6, "centre_eV": -2.62, "lower_mark_eV": -5.4, "upper_mark_eV": -1.2}, "F 2p": {"electrons_per_atom": 5.7, "centre_eV": -1.06, "lower_mark_eV": -3.3, "upper_mark_eV": -0.1}}, "shares_within_0.3_eV_of_the_valence_band_top_percent": {"F 2p": 98, "the rest": 1}, "shares_within_0.3_eV_of_the_conduction_band_bottom_percent": {"Ga 4s": 20, "F 2p": 10, "Ga 4p": 1, "the rest": 69}, "shares_of_the_highest_filled_state_percent": {"F 2p": 100}, "shares_of_the_lowest_empty_state_percent": {"Ga 4s": 18, "F 2p": 8, "Ga 4p": 1, "the rest": 73}}, "ground_state": {"method": "r²SCAN", "program": "our DFT code", "energy_above_hull_meV_per_atom": 28, "magnetic_order": "none"}, "notes_on_the_results": {"notes": ["The highest energy at which Rb 4p holds most of the states is −6.15 eV, and the next band begins 1.50 eV above that.", "The rest of the states lies in shells that aren't named, such as most elements' outer s, or in no orbital, as between the atoms. At the conduction-band bottom it is so large that the named shells are a poor description. Most metals' empty p shells aren't projected on, so their neighbours' counts and shares take in part of that weight."]}, "run_times": {"this_property": ["Our DFT code, r²SCAN single point with density of states (28 atoms, 75 k-points, 484-point k-mesh for the density of states): 46 s on 16 vCPUs (Intel Xeon)."]}}